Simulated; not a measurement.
{"formula": "AgGeSeS2", "space_group": "C2/m", "property": "band gap", "method": {"name": "HSE06, without phonons or spin–orbit coupling", "program": "dft", "known_error": "In our tests HSE06 left no gap in two magnets that are measured to have one of about 1 eV or more."}, "notes": ["The calculation keeps the crystal's symmetry, so it could miss a gap that needs orbitals or charges to order, or atoms to pair."], "caution": "Some of these results are doubtful; see the notes after them.", "values": {"band_gap_eV": 0.0, "sizes_of_the_largest_moments_within_atomic_spheres_μB": {"Se": 0.22, "Ag": 0.21, "S": 0.13}}, "structure": {"cell": {"a": 13.142, "b": 3.537, "c": 9.957, "beta": 93.7}, "sites": [["Ag", "4i", 0.1113, 0, 0.4289], ["Ge", "4i", 0.4132, 0, 0.2092], ["Se", "4i", 0.4075, 0, 0.7628], ["S", "4i", 0.142, 0, 0.916], ["S", "4i", 0.3387, 0, 0.4026]], "relaxed_in": "r²SCAN+rVV10", "starting_structure": "a calculated one from the Open Quantum Materials Database"}, "ground_state": {"method": "r²SCAN+rVV10", "program": "dft", "energy_above_hull_meV_per_atom": 86, "band_gap_eV": 0.0, "magnetic_order": "ferromagnetic", "kind_of_order_is_decided_in_this_method": false}, "notes_on_the_results": {"notes": ["It isn't counted as a half-metal in HSE06: the minority spin has a gap of 0.54 eV, but the Fermi level lies at or beyond its upper edge.", "HSE06's run for the gap ends with other moments than the ground state's: the net moment per formula unit goes from 0.43 to 0.85 μB.", "The remaining notes are on the crystal's structure and ground state.", "The crystal's relaxation moved far from the starting structure.", "The magnetic order is undecided, since a rougher run with opposed spins, which are slight within the atomic spheres, ended near or below parallel spins and wasn't followed up. DFT often gives a metal weak moments that the real one lacks, so this one's may not be real."]}, "run_times": {"this_property": ["HSE06 single point with band energies (10 atoms, 80 k-points, bands at 3 k-points, spin-polarised): 78 s on 16 vCPUs (AMD EPYC).", "PBEsol+U single point (10 atoms, 15 k-points, spin-polarised): 9 s on 4 vCPUs (AMD EPYC).", "HSE06 single point (10 atoms, 80 k-points, spin-polarised): 73 s on 16 vCPUs (AMD EPYC).", "Together these used 41 vCPU-minutes."]}}